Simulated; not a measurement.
{"formula": "Y2Fe2Al2C", "space_group": "C2/m", "property": "plasma frequency and Fermi velocity", "method": {"name": "r²SCAN", "program": "The DFT code and BoltzTraP2 26.3.1", "known_error": "In our tests on 28 metals, its plasma frequencies missed the measured ones by 13% in the median and were mostly too high, most of all in the magnets Fe and FeSn, at 1.7 and 2.6 times the measured."}, "notes": ["BoltzTraP2 interpolated the bands from 1729 irreducible k-points. The sums over the Fermi surface are at 300 K, without spin–orbit coupling. The plasma frequency is Drude's, unscreened. All electrons are taken to have one mean free path λ, which isn't calculated. Correlations that make electrons heavier are left out.", "These are the figures of the magnetic order that is given, and can change much with that order.", "The remaining notes are on the crystal's structure and ground state.", "r²SCAN puts the magnetic metals Cr, Fe and Co too low in energy beside many of their compounds, so one that has been made can seem unstable, most of all where that element is among its competing phases.", "r²SCAN can give a metal moments that are too large, or that the real one lacks, and can choose the wrong order."], "caution": "The crystal's structure or ground state is in some doubt; see the notes after the results.", "structure": {"cell": {"a": 12.335, "b": 3.615, "c": 7.455, "beta": 133.16}, "sites": [["Y", "4i", 0.4347, 0, 0.1428], ["Fe", "4i", 0.1908, 0, 0.3192], ["Al", "4i", 0.1421, 0, 0.6072], ["C", "2a", 0, 0, 0]], "relaxed_in": "r²SCAN", "starting_structure": "a calculated one, made by putting other elements into a structure from the Materials Project or the Crystallography Open Database and relaxing it with the learned potential PET-OMat"}, "values": {"plasma_frequency_eV": 2.38, "rms_fermi_velocity_1e5_m_per_s": 3.08, "resistivity_times_mean_free_path_1e-16_ohm_m2": 28.0, "lowest_plasma_frequency_eV": 1.15, "highest_plasma_frequency_eV": 3.34, "resistivity_times_mean_free_path_along_best_axis_1e-16_ohm_m2": 14.8, "resistivity_times_mean_free_path_along_worst_axis_1e-16_ohm_m2": 104}, "ground_state": {"method": "r²SCAN", "program": "dft", "energy_above_hull_meV_per_atom": 73, "magnetic_order": "antiferromagnetic"}, "notes_on_the_results": {"notes": ["The plasma frequency is 3.34 eV along b, 2.12 along c and 1.15 normal to the bc plane, with a root mean square of 2.38. On their own k-mesh, these sums have 0.40 states per eV and atom at the Fermi level.", "The resistivity times λ is 14.8 × 10⁻¹⁶ Ω m² along b, 33.3 along c and 104 normal to the bc plane, with a harmonic mean of 28.0.", "The remaining notes are on the crystal's structure and ground state.", "The crystal's relaxation moved far from the starting structure."]}, "run_times": {"this_property": ["r²SCAN single point with band energies, 9 runs (14 atoms, 384 k-points, spin-polarised): from 32 s (bands at 88 k-points) to 73 s (bands at 576 k-points) on 16 vCPUs (AMD EPYC), summing to 8.1 min.", "BoltzTraP2, band interpolation and Boltzmann transport, 4 runs (14 atoms, 16 bands): from 3 s (88 irreducible k-points) to 15 s (1,729 irreducible k-points) on 4 vCPUs (Intel Xeon), summing to 26 s.", "Together these used 2.2 vCPU-hours."]}}